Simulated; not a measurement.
{"formula": "HgFeCl2", "space_group": "C2/m", "property": "band gap", "method": {"name": "HSE06, without phonons or spin–orbit coupling, but for the values that name the coupling", "program": "dft", "known_error": "In our tests on 44 magnetic insulators of 3d metals, HSE06 missed the measured gap, mostly an edge of absorption, by 0.7 eV on average, and was usually too wide."}, "notes": ["Whether the gap is direct is judged in the zone of the magnetic cell, which is twice as large as the crystal's primitive cell and folds its bands.", "That is with the moments along c, and is only an estimate, since a magnet's band edges may be other states in the two methods.", "The remaining notes are on the crystal's structure and ground state.", "r²SCAN+U+rVV10 can choose the wrong magnetic order, or give one to a crystal that really has none."], "caution": "The crystal's structure or ground state is in some doubt; see the notes after the results.", "values": {"band_gap_eV": 0.81, "gap_type": "indirect", "least_direct_gap_eV": 1.43, "band_gap_with_spin_orbit_eV": 0.82, "sizes_of_the_largest_moments_within_atomic_spheres_μB": {"Fe": 3.61, "Cl": 0.1}}, "structure": {"cell": {"a": 6.204, "b": 3.506, "c": 9.25, "beta": 102.73}, "sites": [["Hg", "2a", 0, 0, 0], ["Fe", "2d", 0, 0.5, 0.5], ["Cl", "4i", 0.2165, 0, 0.6551]], "relaxed_in": "r²SCAN+U+rVV10 (U = 2.5 eV on Fe)", "starting_structure": "a calculated one from the Alexandria database"}, "ground_state": {"method": "r²SCAN+U+rVV10", "program": "dft", "energy_above_hull_meV_per_atom": 60, "band_gap_eV": 0.62, "band_gap_with_spin_orbit_eV": 0.63, "magnetic_order": "antiferromagnetic", "kind_of_order_is_decided_in_this_method": false}, "notes_on_the_results": {"notes": ["The gap with spin–orbit coupling is HSE06's, plus the 0.01 eV that the coupling adds to the gap in r²SCAN+U+rVV10 on this structure.", "The remaining notes are on the crystal's structure and ground state.", "The crystal's structure is within 0.1 Å of space group R-3m.", "The magnetic order is undecided, since the lowest states are too close to rank with confidence."]}, "run_times": {"this_property": ["HSE06 single point with band energies, 2 runs (8 atoms, 36 k-points, bands at 8 k-points, spin-polarised): 27 to 35 s each on 16 vCPUs (Intel Xeon).", "PBEsol+U single point, 2 runs (8 atoms, 16 k-points, spin-polarised): 8 to 11 s each on 4 vCPUs (Intel Xeon).", "PBEsol+U search for the lowest filling of the orbitals (8 atoms, 16 k-points, spin-polarised, light settings): 28 s on 4 vCPUs (Intel Xeon).", "Together these used 20 vCPU-minutes."]}}